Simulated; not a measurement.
{"formula": "Hf2N2S", "space_group": "Immm", "property": "refractive index and optical absorption", "method": {"name": "r²SCAN by independent particles, moved to HSE06's gap, without excitons, local fields, phonons or spin–orbit coupling", "program": "dft", "known_error": "In our tests on 54 crystals with direct gaps over 1.2 eV, it missed the refractive index measured below the gap by 3% on average, while Abbe numbers were about a quarter too high, and absorption near the edge was often only half the measured."}, "notes": ["The onsets share the error of HSE06's gap. In our tests on 150 semiconductors to which it gave 1 to 4 eV, HSE06 missed the measured gap by 0.3 eV on average, and was up to about 1 eV too narrow in ionic ones.", "The remaining notes are on the crystal's structure and ground state.", "A real form can lie above another if it is made at high pressure or temperature. DFT can also misrank two forms, as r²SCAN puts rutile above anatase, and hcp Co above bcc.", "The gap in r²SCAN is typically 20 to 30% too narrow, by our tests."], "caution": "The crystal's structure or ground state is in some doubt; see the notes after the results.", "structure": {"cell": {"a": 3.504, "b": 4.13, "c": 11.454}, "sites": [["Hf", "4i", 0, 0, 0.174], ["N", "4j", 0.5, 0, 0.2786], ["S", "2b", 0, 0.5, 0.5]], "relaxed_in": "r²SCAN", "starting_structure": "a calculated one from the Materials Project"}, "values": {"refractive_index_at_long_wavelengths": 2.58, "electronic_permittivity": 6.65, "refractive_index_at_589_nm": 2.71, "refractive_index_at_589_nm_by_polarisation": {"along a": 2.93, "along b": 2.65, "along c": 2.53}, "birefringence_at_long_wavelengths": 0.323, "birefringence_at_589_nm": 0.398, "abbe_number": 15, "onset_of_direct_absorption_at_1_per_μm_eV": 3.22, "onset_above_band_gap_eV": 0.02, "onset_of_direct_absorption_at_10_per_μm_eV": 4.15, "direct_absorption_at_589_nm_per_μm": 0, "efficiency_of_an_ideal_solar_cell_0.5_μm_thick_by_direct_absorption_percent": 2.6}, "ground_state": {"method": "r²SCAN", "program": "dft", "energy_above_hull_meV_per_atom": 44, "magnetic_order": "none"}, "notes_on_the_results": {"notes": ["Every transition is moved up by 0.72 eV, which makes the least direct gap 3.20 eV, as in HSE06. That is also its band gap.", "The transition across r²SCAN's least direct gap, at Γ, is allowed: its Kane energy 2|p|²/m is 1.84 eV, as a mean over polarisations (5.5 along a, 0.00 along b and 0.00 along c).", "Some polarisation reaches 1 per μm at 3.20 eV, and at 4.45 eV all of them do, a spread of 1.25 eV. By axis, it is first reached at 3.20 eV along a, 3.63 eV along b and 4.45 eV along c.", "Up to 10 eV, the mean ε₂, smoothed, has peaks of 14 at 5.3 eV and 6.9 at 9.2 eV.", "The remaining notes are on the crystal's structure and ground state.", "The crystal lies 44 meV per atom above another structure of this formula, one built by analogy with a form of Zr₂N₂S, in space group P6_3/mmc."]}, "run_times": {"this_property": ["HSE06 single point with band energies (5 atoms, 144 k-points, bands at 3 k-points): 9 s on 16 vCPUs (AMD EPYC).", "r²SCAN single point with independent-particle optics, 2 runs (5 atoms, 200 k-points): 9 s (1 k-point for the optics, 19 empty bands) and 5.1 min (28 empty bands) on 4 vCPUs (AMD EPYC).", "Together these used 23 vCPU-minutes."]}}